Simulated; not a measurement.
{"formula": "Ba2TiIrO6", "space_group": "Fm-3m", "property": "Bader charges", "method": {"name": "r²SCAN, with Bader's analysis of the density", "program": "our DFT code", "known_error": "In our tests on over 100 crystals, our DFT code's and VASP's mean charges of an element differed by 0.01 e in the median, and by about 0.3 e at most, in perchlorates, where our DFT code's match a calculation with all the electrons."}, "notes": ["A Bader charge is not an oxidation state: in a salt it's usually smaller, and in an alloy it also counts how the atoms share the space.", "Our own script averages the atoms' charges, and gives any maximum of the density on a bond between two like atoms of a non-metal or metalloid to those atoms.", "Electrons between the atoms, as in an electride, count as an atom's unless the density has a maximum there.", "The values leave out spin–orbit coupling.", "The remaining notes are on the crystal's structure and ground state.", "Without a U, r²SCAN can turn an insulating oxide or halide with moments into a metal.", "The magnetic orders were compared without spin–orbit coupling, which is strong on Ir, and can change which is lowest.", "r²SCAN can give a metal moments that are too large, or that the real one lacks, and can choose the wrong order."], "caution": "The crystal's structure or ground state is in some doubt; see the notes after the results.", "structure": {"cell": {"a": 8.003}, "sites": [["Ba", "8c", 0.25, 0.25, 0.25], ["Ti", "4a", 0, 0, 0], ["Ir", "4b", 0.5, 0.5, 0.5], ["O", "24e", 0.2475, 0, 0]], "relaxed_in": "r²SCAN", "starting_structure": "a calculated one from the Alexandria database"}, "values": {"mean_charges_e": {"Ba": 1.58, "Ti": 2.27, "Ir": 1.77, "O": -1.2}, "mean_basin_volumes_Å3": {"Ba": 20.2, "Ti": 7.0, "Ir": 11.8, "O": 11.5}}, "ground_state": {"method": "r²SCAN", "program": "our DFT code", "energy_above_hull_meV_per_atom": 10, "magnetic_order": "ferromagnetic"}, "notes_on_the_results": {"notes": ["The remaining notes are on the crystal's structure and ground state.", "The Ir ions lie on a symmetry axis and, by a rough count from the net moment, may have their d level partly filled. Uniform strains that split it led to no clearly lower state, but no run started from a Jahn–Teller distortion that alternates from ion to ion. So r²SCAN could have missed a gap that needs such a distortion, or an order of the orbitals or charges.", "Spin–orbit coupling takes the ground state's largest spin moment from 0.44 to 0.13 μB."]}, "run_times": {"this_property": ["Our DFT code, r²SCAN single point with Bader charges (10 atoms, 1,024 k-points, spin-polarised): 25 s on 4 vCPUs (AMD EPYC)."]}}